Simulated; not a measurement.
{"material": "amorphous Sr₄₁Si₃₈Al₂₁ oxide", "family": "silicate, aluminate and oxynitride glasses", "design": {"Al": 21, "Mg": 0, "Sr": 41, "La": 0, "Y": 0, "Sc": 0, "Ta": 0, "Ti": 0, "nitrogen": 0}, "nominal_atomic_percent": {"Sr": 16.5, "Si": 15.29, "Al": 8.45, "O": 59.76}, "method": "A learned potential (a NEP fitted to r²SCAN) cooled 15 melts of about 400 atoms from 3580 K at 7 K/ps in LAMMPS. Its dynamics became unstable in 1 more. Anions were kept from pairing in the melts, and any percentage of N in the name is of the anions. The densities and neighbours are the potential's, at 300 K, over the 15 that stayed amorphous. The mean coordination counts the anions around a cation, which lie within 2.4 Å of Al, 2.1 Å of Si and 3.3 Å of Sr. The neighbours are counted in the same way. The rest are means over small cells, which the potential quenched faster. r²SCAN in the DFT code relaxed the atoms without spin, in a cell whose volume the potential had set, and HSE06 was run on the result. A gap lies between a cell's highest filled and lowest empty levels at Γ, so tail and defect states count. The formation energy is from the elements' crystals and O₂ and N₂ molecules, with no correction. The quench is many orders of magnitude faster than any real melt's, and the glass has no hydrogen or pores, so a deposited film may be denser or lighter. This composition may crystallise or unmix when it is really melted.", "check_against_measurements": {"summary": "This method's density was compared with 56 measurements on bulk silicate, aluminate and oxynitride glasses, of which 23 were new after the potential's last refit. It was 4% low on average and 11% low at worst, in the only glass with Ta, and a change between two glasses was off by 3.7% (root mean square). Only one glass had Ti, and every one with nitrogen also had Mg, Sr, Sc, Y or La. The number density is the same quantity over the known mean mass, so it has the same errors. No deposited film was compared, and nor was any gap, formation energy or coordination number.", "properties": {"density": {"bar": "met", "least_change_taken_as_resolved": "8%"}, "number density": {"bar": "met", "least_change_taken_as_resolved": "8%"}}}, "density_g_per_cm3": {"mean": 3.401, "standard_error": 0.007}, "atoms_per_nm3": {"mean": 66.957, "standard_error": 0.144}, "mean_coordination": {"mean": 5.209, "standard_error": 0.013}, "formation_energy_ev_per_atom": {"mean": -3.166, "standard_error": 0.004}, "r2scan_gap_ev": {"mean": 4.14, "standard_error": 0.017}, "hse06_gap_ev": {"mean": 5.184, "standard_error": 0.015}, "each_glass_density_g_per_cm3": [3.415, 3.392, 3.417, 3.383, 3.367, 3.422, 3.406, 3.335, 3.386, 3.386, 3.421, 3.419, 3.425, 3.452, 3.392], "neighbours": {"Al": {"O": {"number": 4.057, "distance_angstrom": 1.771}}, "Si": {"O": {"number": 4.0, "distance_angstrom": 1.637}}, "Sr": {"O": {"number": 6.919, "distance_angstrom": 2.677}}}, "small_cells": {"asked": 6, "relaxed": 6, "with_hse06": 6, "whose_relaxation_ended_early": 0, "with_crystalline_order": 0}, "run_times": ["a learned potential's quench at 7 K/ps in LAMMPS, 4 melts to a run, 4 runs (400 atoms): 2,440 to 3,563 s each on 4 vCPUs (AMD EPYC, Intel Xeon).", "a learned potential's quench of 6 small cells in LAMMPS (77 atoms): 204 s on 4 vCPUs (AMD EPYC).", "r²SCAN relaxation, 6 runs (77 to 82 atoms): 26 to 107 s each on 16 vCPUs (AMD EPYC, Intel Xeon).", "r²SCAN single point, 6 runs (77 to 82 atoms): 6 to 23 s each on 16 vCPUs (AMD EPYC, Intel Xeon).", "HSE06 single point, 6 runs (77 to 82 atoms): 11 to 57 s each on 16 vCPUs (AMD EPYC, Intel Xeon)."]}